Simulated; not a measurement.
{"material": "A free film of monoclinic (P2₁/c) Hf0.5Zr0.5O2 with (111) faces, 6 layers of cations thick, at its crystal's own lattice, bare", "series": ["A free film of monoclinic (P2₁/c) Hf0.5Zr0.5O2 with (111) faces, at its crystal's own lattice, bare. What changes is the thickness.", "A free film of a compound in the phase monoclinic (P2₁/c) with (111) faces, 6 layers of cations thick, at its crystal's own lattice, bare. What changes is the compound.", "A free film of Hf0.5Zr0.5O2 with faces that come from the fluorite cube's {111}, 6 layers of cations thick, at its crystal's own lattice, bare. What changes is the phase and its face."], "method": "Plane-wave PAW DFT in VASP 6.6.1, with static nuclei and a 600 eV cutoff, on a neutral periodic film of Zr12Hf12O48 with 14 Å of vacuum and a dipole correction. It was cut from the crystal's r²SCAN+rVV10 structure (indexed on a cell of 5.107, 5.209 and 5.268 Å at 90.0°, 99.2° and 90.0°), with a face of 7.295 × 7.409 Å at 115.0°. Hf and Zr fill alternate planes, which cross the film. Energies are on a 1×2 k-mesh that is shifted off Γ. Levels are on a 2×2 one with Γ, which can miss a band's edge, and so are HSE06's energies, as differences from r²SCAN+rVV10's. One-shot HSE06 is HSE06's energy and levels on r²SCAN+rVV10's orbitals, without self-consistency. There is no vibrational energy, substrate or electrode. The learned potential PET-MAD, with an electrostatic term of ours, relaxed 554 arrangements of a face on 1 cut between the layers of cations, with the inside held, and then 10 whole films. It also relaxed 4 starts made from the forms that like films take at another thickness or strain, in a smaller cell or in a like compound, or from its own with Hf and Zr exchanged. With steps from PET-MAD, r²SCAN+rVV10 relaxed 1 structure. No larger cell was searched, and no other phase unless this film or a like one fell into it. Every atom was free, with no symmetry. The other functionals' values are single points on that structure and on its crystal's. By our own marks, a film keeps its phase if at most a twentieth of its middle layers' bonds break, as few are new, and as vectors they lie within 0.42 Å of the crystal's on average. A bond that moves by over 1.2 Å counts as broken.", "known_errors": ["r²SCAN+rVV10's bare surface energies, as means over Wulff shapes, against 17 measured on oxides, nearly all by calorimetry on powders: 28% off on average (our mark is 25%), and 7 are too large in size; the changes between them are 79% off (mark 50%), and 37 of 49 go the right way. This missed our marks. The measurements disagree too: monoclinic ZrO2 has 3.45 J/m² by its heat of solution (Radha et al., 2009), and 1.93 by that of adsorbing water (Drazin and Castro, 2015).", "r²SCAN+rVV10's shifts of the outer atoms, against 18 from diffraction on TiO2, Al2O3, MgO and ZnO: 64% off on average (our mark is 40%), and 12 are too large in size; 16 of 18 have the right sign. This missed our marks.", "The crystals' ionisation energies in HSE06, one-shot or self-consistent, against 9 from photoemission on oxides and GaN: 7% off on average (our mark is 10%), and 3 are too large in size; the changes between them are 71% off (mark 50%), and 24 of 27 go the right way. This missed our marks.", "A search with twice the effort, from another seed, found a lower form, by over 0.02 J/m², in 0 of 40 bare films that keep their phase. The largest gain was 0.00 J/m², or 0% of their mean surface energy.", "The records give the forms so found, but a film with no such start may have missed as much.", "In PBEsol, Quantum ESPRESSO's energies for each area differ from VASP's by 1.1% on average, in 82 of our bare films.", "On average over the 306 of our bare Hf0.5Zr0.5O2 films that had both, one-shot HSE06 differs from self-consistent HSE06 by 0.2% in the energy for each area, +0.05 eV (+0.6%) in the ionisation energy and +0.13 eV (+2.4%) in the gap."], "thickness_at_the_crystal's_density_nm": 1.69, "r²SCAN+rVV10_phase": "Of the 84 bonds that its middle has as cut, it has broken 0, and it has made 0 new. As vectors they lie 0.04 Å from the crystal's. The coordination there is 6.7. So it keeps its phase.", "energies": {"about": "The film's energy over that of its crystal, for the area of its two faces, so it's their mean.", "surface_energy_J_per_m2": {"r²SCAN+rVV10": 1.645, "r²SCAN": 1.411, "PBEsol": 1.341, "LDA": 1.582, "one-shot HSE06": 1.295, "spread_as_percent_of_the_main_value": 21}, "the_compound's_usual_phase": "monoclinic (P2₁/c)", "the_film's_energy_over_that_phase's_crystal_meV_per_cation": {"r²SCAN+rVV10": 419.2, "r²SCAN": 359.4, "PBEsol": 341.6, "LDA": 403.0, "one-shot HSE06": 330.0}}, "r²SCAN+rVV10_stress": {"about": "The film's stress beyond its crystal's, as the mean of its two faces. It's positive where a face would shrink, and x is along the cell's first axis.", "surface_stress_N_per_m": {"xx": 4.65, "yy": 1.93, "xy": -1.4}}, "levels_eV": {"the_top's_vacuum_over_the_bottom's": {"r²SCAN+rVV10": -0.02, "r²SCAN": -0.02, "PBEsol": -0.01, "LDA": -0.02}, "about_the_edges": "Against the vacuum beside each face. The film's own edges are its last filled and first empty levels, wherever in the film they lie. The crystal's edges are those of the bulk, placed by the mean potential at the middle layers' cations, so they leave out surface states and confinement.", "the_film's_own_edges": {"r²SCAN+rVV10": {"top": {"ionisation_energy": 7.12, "electron_affinity": 2.91}, "bottom": {"ionisation_energy": 7.14, "electron_affinity": 2.93}, "gap": 4.21}, "one-shot HSE06": {"top": {"ionisation_energy": 7.87, "electron_affinity": 2.46}, "bottom": {"ionisation_energy": 7.89, "electron_affinity": 2.48}, "gap": 5.41}}, "the_crystal's_edges": {"r²SCAN+rVV10": {"top": {"ionisation_energy": 7.29, "electron_affinity": 3.02}, "bottom": {"ionisation_energy": 7.31, "electron_affinity": 3.04}, "gap": 4.27}, "one-shot HSE06": {"top": {"ionisation_energy": 8.02, "electron_affinity": 2.58}, "bottom": {"ionisation_energy": 8.04, "electron_affinity": 2.59}, "gap": 5.45}}}, "r²SCAN+rVV10_structure": {"about": "Coordinations are Hoppe's effective ones, with their weighted bond lengths. An anion's charge is Bader's, with its hydrogens'. A face's anions are those down to 1.2 Å under its outer layer of cations.", "space_group_within_0.05_A": "P1", "its_cut_leaves_two_like_faces": true, "the_crystal": {"coordination": 6.7, "bond_A": 2.134, "bader_charge_e": 2.66, "anions": ["4 O on 3 cations at 2.09 Å, -1.31 e", "4 O on 4 cations at 2.20 Å, -1.36 e"]}, "layers_of_cations_from_the_top": {"coordination": [5.6, 6.7, 6.7, 6.7, 6.7, 5.5], "bond_A": [2.109, 2.13, 2.133, 2.133, 2.131, 2.106], "bader_charge_e": [2.63, 2.66, 2.66, 2.66, 2.66, 2.63]}, "spacings_between_them_A": [2.819, 2.83, 2.83, 2.831, 2.82], "their_changes_from_the_crystal's_percent": [-0.2, 0.2, 0.2, 0.2, -0.2], "each_face's_anions_and_any_foreign_ones_inside": {"top": ["2 O on 2 cations at 2.00 Å, -1.26 e", "4 O on 3 cations at 2.15 Å, -1.33 e", "2 O on 4 cations at 2.21 Å, -1.35 e"], "bottom": ["2 O on 2 cations at 2.00 Å, -1.26 e", "4 O on 3 cations at 2.15 Å, -1.33 e", "2 O on 4 cations at 2.21 Å, -1.34 e"]}, "cell_A": [[7.295, 0.0, 0.0], [-3.13, 6.715, 0.0], [0.0, 0.0, 30.3]], "fractional_positions": {"O": "0.9739 0.5910 0.7697; 0.6137 0.6901 0.7615; 0.1665 0.3141 0.7582; 0.5931 0.1931 0.7529; 0.8189 0.0193 0.7171; 0.2203 0.8857 0.7147; 0.7549 0.5070 0.7002; 0.3972 0.6099 0.6950; 0.3466 0.2540 0.6778; 0.9859 0.3518 0.6717; 0.5355 0.9903 0.6637; 0.9394 0.8433 0.6580; 0.1738 0.6793 0.6229; 0.5755 0.5214 0.6159; 0.1208 0.1661 0.6103; 0.7808 0.2699 0.6014; 0.6975 0.9054 0.5867; 0.3503 0.0121 0.5790; 0.8986 0.6614 0.5690; 0.2978 0.5050 0.5639; 0.5380 0.3376 0.5297; 0.9374 0.1747 0.5231; 0.4859 0.8268 0.5167; 0.1479 0.9336 0.5076; 0.0577 0.5637 0.4933; 0.7133 0.6701 0.4846; 0.2627 0.3216 0.4764; 0.6627 0.1643 0.4708; 0.9030 0.9970 0.4365; 0.3018 0.8353 0.4305; 0.8489 0.4844 0.4224; 0.5074 0.5912 0.4141; 0.4240 0.2265 0.3996; 0.0776 0.3300 0.3911; 0.6249 0.9751 0.3835; 0.0266 0.8222 0.3776; 0.2607 0.6583 0.3429; 0.6648 0.5053 0.3363; 0.2134 0.1440 0.3296; 0.8605 0.2438 0.3224; 0.8057 0.8859 0.3058; 0.4445 0.9894 0.3011; 0.9826 0.6148 0.2846; 0.3801 0.4827 0.2840; 0.6087 0.3118 0.2479; 0.0331 0.1814 0.2410; 0.5855 0.8029 0.2397; 0.2361 0.9077 0.2303", "Hf": "0.9078 0.3362 0.7382; 0.4445 0.3982 0.7361; 0.2576 0.9879 0.6471; 0.8262 0.0589 0.6434; 0.6206 0.6485 0.5519; 0.1858 0.7216 0.5497; 0.9847 0.3068 0.4587; 0.5490 0.3796 0.4563; 0.3487 0.9675 0.3668; 0.9108 0.0360 0.3630; 0.6984 0.6119 0.2730; 0.2935 0.7238 0.2708", "Zr": "0.9091 0.7734 0.7313; 0.5013 0.8859 0.7283; 0.2902 0.4629 0.6375; 0.8508 0.5310 0.6339; 0.6516 0.1193 0.5446; 0.2150 0.1915 0.5420; 0.0152 0.7775 0.4510; 0.5797 0.8500 0.4486; 0.3734 0.4380 0.3575; 0.9418 0.5090 0.3537; 0.7574 0.0987 0.2635; 0.2932 0.1584 0.2614"}}, "run_times": ["a crystal's r²SCAN+rVV10 relaxation in VASP, with steps from PET-MAD (12 atoms): 255 s on 16 vCPUs (AMD EPYC).", "a search of the faces with the learned potential PET-MAD, 2 runs (72 atoms): 347 to 479 s each on 16 vCPUs (AMD EPYC, Intel Xeon).", "a film's r²SCAN+rVV10 relaxation in VASP, with steps from PET-MAD (72 atoms): 765 s on 16 vCPUs (Intel Xeon).", "relaxations with the learned potential PET-MAD, 2 runs (72 atoms): 61 to 65 s each on 8 vCPUs (AMD EPYC).", "a film's single points in VASP, in r²SCAN+rVV10, r²SCAN, PBEsol and the LDA, with Bader's charges by critic2 (72 atoms): 1,788 s on 16 vCPUs (AMD EPYC).", "a film's one-shot HSE06 single point in VASP, after one in r²SCAN+rVV10 (72 atoms): 1,291 s on 32 vCPUs (AMD EPYC).", "a crystal's single points in VASP, in r²SCAN+rVV10, r²SCAN, PBEsol and the LDA, with Bader's charges by critic2 (12 atoms): 268 s on 8 vCPUs (AMD EPYC).", "a crystal's one-shot HSE06 single point in VASP, after one in r²SCAN+rVV10, 2 runs (12 atoms): 210 to 264 s each on 8 vCPUs (AMD EPYC).", "a crystal's single points in VASP, in r²SCAN+rVV10, r²SCAN, PBEsol and the LDA, with Bader's charges by critic2 (12 atoms): 322 s on 16 vCPUs (AMD EPYC)."]}